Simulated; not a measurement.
{"material": "amorphous Ta₀.₈Hf₀.₂O₂.₄ on monolayer WSe₂", "family": "amorphous insulators on monolayer channels", "design": {"channel": "WSe2", "host": "Ta", "guest": "Hf", "share": 0.2, "nitrogen": 0}, "what": "one periodic stack of amorphous Ta₀.₈Hf₀.₂O₂.₄ and monolayer WSe₂, with two interfaces", "formula": "Hf7Ta28W12H8O88Se24", "method": "A stack is periodic, with one perfect trigonal prismatic sheet of 12 formula units between the two faces of a film of the insulator. The film was melted and quenched alone by the learned potential PET-MAD, with every mass set to 25 u, and four hydrogens on each face, which extra anions balance (two H₂O in an oxide). Restraints kept it within 21 Å, the anions apart, and each hydrogen on an anion near its face. That potential, with D3's dispersion, laid the sheet on the film and set the stack's height. Then r²SCAN+rVV10 relaxed its atoms for up to about eight steps at Γ, and r²SCAN at one other k-point lined up the sheet and the film's middle by the potentials at their atoms. The insulator's edges are medians over 6 cells of the glass alone, which PET-MAD quenched and r²SCAN relaxed. They are from PBE0 with 1/ε∞ of exact exchange, in one snapshot of PET-MAD's zero-point and 300 K vibrations. The sheet is cut from the 2H crystal, as r²SCAN+rVV10 relaxes that. Its edges are the free sheet's in HSE06, each moved as spin–orbit coupling moves r²SCAN's. The code is our DFT code, but for the crystal, the spin–orbit shifts and the glass's ε∞, which are VASP's.", "check_against_measurements": {"summary": "This method failed its check, against 20 barriers for holes by photoemission on MoS₂ and WS₂ of one or more layers. A change of insulator was 1.31 eV off (root mean square), where 0.5 was allowed and predicting no change gives 1.28. The values were 1.0 eV off, and the worst, one each of TiO₂ and ZnO, 2.5 eV. Three changes of channel on silica were 0.95 eV off, against 0.57. Six conduction edges by internal photoemission were from 0.4 eV too low to 1.4 eV too high. These figures are from before hydrogen was tethered to the anions in the melt. The channel's gap, which the barrier for electrons subtracts, is unchecked, as are the density, the permittivity and the bonds.", "properties": {}}, "caveats": ["The barriers rest on the dipoles of the film's faces, which the potential and the assumed amount of hydrogen set, and the standard errors leave that out. The potential feels no long-range field, and nothing keeps a film unpolarised. So a stack's barriers are for the film's middle, between faces whose own can differ by 2 eV. An insulator that is grown on a sheet may meet it quite differently, and its screening of the sheet's gap isn't included.", "A stack has a gap if r²SCAN gives it over 0.3 eV at its one k-point. The others are averaged in, and the mean is unsound if they are the majority.", "By our own rule, a cell is partly crystallised if its cations' strongest Bragg peak is over half a perfect crystal's. Glassy ones have 0.15 to 0.4 of it, and some lie between.", "The hybrid's gaps of these glasses can miss those of real films by about 2 eV either way. Silica's is 9.9 eV against a measured 8.9 (Afanas'ev and Stesmans, 2000).", "The quick quench leaves defects in some films, such as molecules of water, or silicon with under four anions."], "this_stack": {"electron_barrier_ev": 0.842, "hole_barrier_ev": 3.151, "r2scan_gap_at_one_k_point_ev": 2.195}, "mean_of_all_stacks": {"electron_barrier_ev": 0.631, "hole_barrier_ev": 3.361, "percent_with_a_gap": 100.0}, "partly_crystallised": false, "strongest_bragg_peak_of_the_cations": 0.221, "closest_pair_across_without_hydrogen": {"atoms": "Se–O", "angstrom": 2.97}, "hydrogens_on_no_anion": 0, "quench_ps": 14.1, "structure_from_learned_potential": {"lattice_angstrom": [[11.424, 0.0, 0.0], [-5.712, 9.894, 0.0], [0.0, 0.0, 26.909]], "sites_fractional": [["W", 0.1474, 0.6657, 0.0604], ["Se", 0.8139, 0.3317, 0.998], ["Se", 0.8134, 0.3314, 0.1216], ["W", 0.3133, 0.9984, 0.06], ["Se", 0.9809, 0.6652, 0.9984], ["Se", 0.9797, 0.665, 0.1218], ["W", 0.1472, 0.1648, 0.0599], ["Se", 0.8127, 0.832, 0.9988], ["Se", 0.8117, 0.8297, 0.1205], ["W", 0.3134, 0.4977, 0.0604], ["Se", 0.9804, 0.1651, 0.9983], ["Se", 0.9798, 0.1647, 0.1213], ["W", 0.4801, 0.8321, 0.0602], ["Se", 0.1475, 0.4994, 0.999], ["Se", 0.1466, 0.4979, 0.122], ["W", 0.4802, 0.3316, 0.0598], ["Se", 0.147, 0.9984, 0.9979], ["Se", 0.1462, 0.998, 0.1217], ["W", 0.6454, 0.6626, 0.0596], ["Se", 0.3135, 0.3317, 0.9981], ["Se", 0.3134, 0.3309, 0.1219], ["W", 0.813, 0.999, 0.06], ["Se", 0.4793, 0.6643, 0.9986], ["Se", 0.4806, 0.6649, 0.1218], ["W", 0.6467, 0.1649, 0.0599], ["Se", 0.3135, 0.8319, 0.9984], ["Se", 0.314, 0.8324, 0.1221], ["W", 0.8132, 0.4981, 0.0599], ["Se", 0.4801, 0.1648, 0.998], ["Se", 0.4803, 0.1651, 0.1217], ["W", 0.9809, 0.8316, 0.0598], ["Se", 0.6467, 0.4973, 0.9977], ["Se", 0.6466, 0.4978, 0.1218], ["W", 0.9802, 0.3316, 0.06], ["Se", 0.6467, 0.9984, 0.9981], ["Se", 0.6471, 0.9986, 0.1219], ["O", 0.0374, 0.7166, 0.7848], ["O", 0.7848, 0.8197, 0.673], ["O", 0.1615, 0.1137, 0.6963], ["O", 0.1685, 0.5249, 0.7993], ["O", 0.9788, 0.3559, 0.4495], ["O", 0.7279, 0.7202, 0.4121], ["O", 0.2583, 0.3626, 0.6415], ["O", 0.7786, 0.9405, 0.3622], ["Hf", 0.8774, 0.4221, 0.6547], ["Ta", 0.6986, 0.9238, 0.6585], ["Ta", 0.394, 0.3265, 0.8169], ["O", 0.3342, 0.1179, 0.5479], ["O", 0.5006, 0.4451, 0.8614], ["O", 0.2525, 0.7851, 0.7048], ["O", 0.8479, 0.6315, 0.3706], ["Ta", 0.3537, 0.5476, 0.631], ["O", 0.2045, 0.6626, 0.4189], ["O", 0.8774, 0.3189, 0.5383], ["O", 0.2253, 0.3252, 0.8233], ["O", 0.5574, 0.133, 0.5569], ["Ta", 0.378, 0.8174, 0.3877], ["Ta", 0.122, 0.0255, 0.4459], ["O", 0.7564, 0.4884, 0.8044], ["O", 0.9928, 0.3381, 0.6294], ["Ta", 0.6115, 0.9102, 0.521], ["Ta", 0.2495, 0.0231, 0.6828], ["O", 0.9594, 0.2158, 0.3287], ["O", 0.451, 0.6905, 0.3809], ["O", 0.3285, 0.6697, 0.8912], ["O", 0.7245, 0.2404, 0.3247], ["O", 0.6339, 0.7504, 0.5143], ["Ta", 0.7781, 0.4197, 0.3373], ["O", 0.4662, 0.5644, 0.5782], ["O", 0.0491, 0.8405, 0.6877], ["Ta", 0.7881, 0.2551, 0.4761], ["O", 0.2493, 0.8054, 0.344], ["Ta", 0.6149, 0.5727, 0.54], ["O", 0.1495, 0.3853, 0.5249], ["O", 0.3383, 0.1413, 0.8442], ["O", 0.8603, 0.0817, 0.6648], ["O", 0.3672, 0.9235, 0.4377], ["O", 0.978, 0.8074, 0.5844], ["O", 0.6892, 0.3352, 0.6264], ["Ta", 0.4203, 0.0466, 0.4939], ["O", 0.5029, 0.725, 0.6596], ["O", 0.0114, 0.7797, 0.3164], ["O", 0.2223, 0.9422, 0.62], ["Ta", 0.5497, 0.6901, 0.4371], ["O", 0.0454, 0.0134, 0.5074], ["O", 0.0868, 0.2869, 0.7274], ["Ta", 0.721, 0.0648, 0.345], ["O", 0.5872, 0.9476, 0.7048], ["O", 0.4115, 0.1671, 0.6547], ["O", 0.8229, 0.7927, 0.8081], ["O", 0.7617, 0.0477, 0.2754], ["O", 0.7516, 0.7355, 0.296], ["Hf", 0.1921, 0.5112, 0.4615], ["O", 0.5837, 0.1544, 0.4642], ["O", 0.0822, 0.2369, 0.2393], ["O", 0.395, 0.9089, 0.8394], ["O", 0.0272, 0.5189, 0.7079], ["O", 0.1813, 0.4082, 0.3969], ["O", 0.4573, 0.736, 0.7853], ["O", 0.2263, 0.577, 0.6035], ["O", 0.8254, 0.7158, 0.8962], ["Ta", 0.0544, 0.4384, 0.5649], ["O", 0.5825, 0.5292, 0.4672], ["Ta", 0.2298, 0.4206, 0.7586], ["O", 0.0708, 0.3528, 0.8916], ["O", 0.7194, 0.624, 0.6035], ["O", 0.8713, 0.5983, 0.6826], ["O", 0.9635, 0.5499, 0.5932], ["Ta", 0.7113, 0.313, 0.7809], ["Ta", 0.4249, 0.0705, 0.806], ["O", 0.9606, 0.6461, 0.4502], ["Ta", 0.0328, 0.4564, 0.8469], ["O", 0.5403, 0.3853, 0.555], ["O", 0.9152, 0.9639, 0.2167], ["O", 0.3949, 0.4141, 0.7552], ["Ta", 0.854, 0.811, 0.3478], ["O", 0.0479, 0.8748, 0.4055], ["O", 0.5736, 0.8636, 0.4486], ["Ta", 0.0641, 0.6937, 0.7186], ["O", 0.1054, 0.5826, 0.5145], ["Hf", 0.4164, 0.7688, 0.7162], ["O", 0.3019, 0.5607, 0.7077], ["Hf", 0.0672, 0.2044, 0.6562], ["O", 0.5183, 0.271, 0.7801], ["Hf", 0.8858, 0.6568, 0.8344], ["Hf", 0.9991, 0.6788, 0.5262], ["O", 0.9884, 0.5776, 0.8737], ["Ta", 0.5234, 0.2423, 0.5955], ["Ta", 0.7601, 0.5583, 0.438], ["Ta", 0.1481, 0.9949, 0.5649], ["O", 0.4435, 0.8995, 0.5243], ["O", 0.6633, 0.4079, 0.3897], ["O", 0.76, 0.3134, 0.7177], ["O", 0.745, 0.4869, 0.2783], ["O", 0.9141, 0.001, 0.8881], ["O", 0.9928, 0.9916, 0.3156], ["O", 0.5709, 0.6875, 0.8729], ["O", 0.6578, 0.9227, 0.592], ["O", 0.6546, 0.9234, 0.8629], ["O", 0.3292, 0.0121, 0.7472], ["O", 0.3062, 0.1049, 0.453], ["O", 0.1562, 0.8657, 0.5149], ["O", 0.7653, 0.4057, 0.4711], ["O", 0.0846, 0.0924, 0.6018], ["O", 0.8015, 0.169, 0.4079], ["O", 0.6148, 0.1313, 0.807], ["O", 0.7517, 0.076, 0.504], ["Hf", 0.0592, 0.6941, 0.3792], ["Ta", 0.77, 0.8301, 0.8673], ["Ta", 0.0114, 0.2597, 0.3949], ["O", 0.5363, 0.9603, 0.3529], ["O", 0.9629, 0.4958, 0.3543], ["Ta", 0.4747, 0.7962, 0.8498], ["O", 0.7989, 0.6296, 0.5135], ["O", 0.3864, 0.5845, 0.4724], ["O", 0.8756, 0.3357, 0.8153], ["O", 0.0625, 0.1351, 0.4153], ["Ta", 0.8687, 0.7346, 0.6418], ["Ta", 0.9412, 0.0806, 0.2716], ["H", 0.8646, 0.868, 0.2235], ["H", 0.7469, 0.5737, 0.2783], ["H", 0.0864, 0.859, 0.3023], ["H", 0.1159, 0.3246, 0.254], ["H", 0.3386, 0.6209, 0.9187], ["H", 0.5396, 0.5861, 0.8708], ["H", 0.9089, 0.0819, 0.8924], ["H", 0.1298, 0.3228, 0.8757]]}, "structure_after_r2scan": {"lattice_angstrom": [[11.424, 0.0, 0.0], [-5.712, 9.894, 0.0], [0.0, 0.0, 26.909]], "sites_fractional": [["W", 0.0885, 0.6723, 0.0587], ["Se", 0.7548, 0.3389, 0.9952], ["Se", 0.7538, 0.3379, 0.1196], ["W", 0.2544, 0.0051, 0.0572], ["Se", 0.9234, 0.671, 0.9963], ["Se", 0.9205, 0.6725, 0.1201], ["W", 0.088, 0.171, 0.057], ["Se", 0.7538, 0.8382, 0.9949], ["Se", 0.7528, 0.837, 0.1182], ["W", 0.2533, 0.5037, 0.0575], ["Se", 0.9211, 0.1726, 0.9955], ["Se", 0.9206, 0.1704, 0.1192], ["W", 0.4211, 0.8391, 0.0574], ["Se", 0.0871, 0.5068, 0.9964], ["Se", 0.0876, 0.504, 0.1202], ["W", 0.4216, 0.3387, 0.057], ["Se", 0.0883, 0.0046, 0.9947], ["Se", 0.088, 0.0049, 0.1193], ["W", 0.5874, 0.6699, 0.0566], ["Se", 0.2547, 0.3381, 0.995], ["Se", 0.2544, 0.3373, 0.1193], ["W", 0.7533, 0.0049, 0.0569], ["Se", 0.4201, 0.6711, 0.9959], ["Se", 0.4215, 0.6713, 0.119], ["W", 0.5877, 0.1716, 0.0571], ["Se", 0.2534, 0.8375, 0.9955], ["Se", 0.2559, 0.8402, 0.12], ["W", 0.7546, 0.5051, 0.0576], ["Se", 0.4211, 0.1717, 0.9949], ["Se", 0.4212, 0.172, 0.1191], ["W", 0.9217, 0.8385, 0.057], ["Se", 0.5888, 0.5042, 0.9946], ["Se", 0.5875, 0.505, 0.1194], ["W", 0.9208, 0.3385, 0.0577], ["Se", 0.5867, 0.0049, 0.9948], ["Se", 0.5881, 0.0054, 0.1194], ["O", 0.0465, 0.7199, 0.7835], ["O", 0.7965, 0.8148, 0.6738], ["O", 0.199, 0.113, 0.695], ["O", 0.1886, 0.5378, 0.7955], ["O", 0.9906, 0.3431, 0.4517], ["O", 0.7379, 0.706, 0.4137], ["O", 0.2813, 0.3672, 0.6437], ["O", 0.788, 0.926, 0.3645], ["Hf", 0.8988, 0.4187, 0.657], ["Ta", 0.7202, 0.9271, 0.6581], ["Ta", 0.4126, 0.3369, 0.8185], ["O", 0.3654, 0.1025, 0.5483], ["O", 0.5096, 0.4516, 0.8656], ["O", 0.2708, 0.8054, 0.7037], ["O", 0.861, 0.6213, 0.3727], ["Ta", 0.3704, 0.5526, 0.6324], ["O", 0.2173, 0.6528, 0.4211], ["O", 0.8935, 0.3048, 0.5402], ["O", 0.2424, 0.3369, 0.8226], ["O", 0.6115, 0.1695, 0.5396], ["Ta", 0.3899, 0.8031, 0.3884], ["Ta", 0.1421, 0.0231, 0.4444], ["O", 0.7738, 0.5034, 0.8124], ["O", 0.0134, 0.3347, 0.6316], ["Ta", 0.6297, 0.9052, 0.5207], ["Ta", 0.282, 0.0158, 0.6822], ["O", 0.9711, 0.2002, 0.3279], ["O", 0.4629, 0.6762, 0.3817], ["O", 0.3076, 0.6557, 0.8821], ["O", 0.7347, 0.2286, 0.3273], ["O", 0.6517, 0.7446, 0.5145], ["Ta", 0.7889, 0.4078, 0.3396], ["O", 0.4841, 0.5692, 0.5795], ["O", 0.0626, 0.8423, 0.6859], ["Ta", 0.7995, 0.2444, 0.478], ["O", 0.2609, 0.7909, 0.3448], ["Ta", 0.6298, 0.5701, 0.5425], ["O", 0.1674, 0.3774, 0.5271], ["O", 0.3504, 0.1495, 0.8422], ["O", 0.8884, 0.0783, 0.6644], ["O", 0.3777, 0.9113, 0.4381], ["O", 0.9937, 0.8044, 0.5848], ["O", 0.7117, 0.3164, 0.6262], ["Ta", 0.4498, 0.051, 0.4873], ["O", 0.5207, 0.7324, 0.6595], ["O", 0.0227, 0.7668, 0.3182], ["O", 0.2412, 0.9286, 0.6197], ["Ta", 0.5598, 0.6769, 0.4386], ["O", 0.0769, 0.0156, 0.5072], ["O", 0.1118, 0.2853, 0.7268], ["Ta", 0.7326, 0.0521, 0.346], ["O", 0.6086, 0.9561, 0.7027], ["O", 0.4398, 0.1502, 0.6501], ["O", 0.8348, 0.8039, 0.8127], ["O", 0.7692, 0.0343, 0.2772], ["O", 0.7581, 0.7174, 0.2986], ["Hf", 0.2027, 0.4986, 0.4627], ["O", 0.6049, 0.1422, 0.4506], ["O", 0.0916, 0.2121, 0.2359], ["O", 0.4134, 0.9245, 0.8429], ["O", 0.0571, 0.5295, 0.7057], ["O", 0.1918, 0.402, 0.3973], ["O", 0.4748, 0.7565, 0.7846], ["O", 0.2416, 0.5765, 0.6036], ["O", 0.8295, 0.7194, 0.8998], ["Ta", 0.0678, 0.4274, 0.5659], ["O", 0.5948, 0.519, 0.4702], ["Ta", 0.2481, 0.4271, 0.7582], ["O", 0.0992, 0.3793, 0.8961], ["O", 0.7364, 0.6218, 0.604], ["O", 0.8891, 0.5972, 0.6823], ["O", 0.976, 0.5404, 0.5942], ["Ta", 0.7472, 0.3332, 0.7887], ["Ta", 0.4546, 0.0896, 0.8083], ["O", 0.9723, 0.6349, 0.4518], ["Ta", 0.0813, 0.4981, 0.8522], ["O", 0.5525, 0.3827, 0.5613], ["O", 0.9021, 0.9381, 0.2172], ["O", 0.4161, 0.4267, 0.7562], ["Ta", 0.8646, 0.7988, 0.3487], ["O", 0.0633, 0.8659, 0.4076], ["O", 0.5762, 0.8483, 0.4497], ["Ta", 0.0779, 0.6976, 0.7182], ["O", 0.1147, 0.5694, 0.5149], ["Hf", 0.4342, 0.7817, 0.7147], ["O", 0.3226, 0.5727, 0.7076], ["Hf", 0.0976, 0.1997, 0.6567], ["O", 0.5483, 0.2898, 0.786], ["Hf", 0.9054, 0.6739, 0.8389], ["Hf", 0.0099, 0.6669, 0.5277], ["O", 0.0247, 0.614, 0.8763], ["Ta", 0.5519, 0.2358, 0.5908], ["Ta", 0.7723, 0.5485, 0.4399], ["Ta", 0.1726, 0.984, 0.5648], ["O", 0.4716, 0.9137, 0.5265], ["O", 0.6753, 0.3988, 0.3922], ["O", 0.7915, 0.335, 0.7244], ["O", 0.7563, 0.475, 0.2809], ["O", 0.9176, 0.0064, 0.8904], ["O", 0.9991, 0.9748, 0.3142], ["O", 0.5709, 0.6904, 0.8756], ["O", 0.6816, 0.9255, 0.5914], ["O", 0.6557, 0.9252, 0.866], ["O", 0.3765, 0.029, 0.7469], ["O", 0.3279, 0.1054, 0.452], ["O", 0.1663, 0.8508, 0.5159], ["O", 0.7793, 0.3961, 0.4737], ["O", 0.1162, 0.0899, 0.6015], ["O", 0.8193, 0.1595, 0.408], ["O", 0.6458, 0.1512, 0.8134], ["O", 0.7732, 0.0639, 0.5014], ["Hf", 0.0716, 0.6828, 0.381], ["Ta", 0.7736, 0.8342, 0.8716], ["Ta", 0.0225, 0.2507, 0.394], ["O", 0.5471, 0.946, 0.3537], ["O", 0.9737, 0.4826, 0.3571], ["Ta", 0.4789, 0.8004, 0.8504], ["O", 0.8119, 0.6212, 0.5147], ["O", 0.398, 0.5722, 0.4744], ["O", 0.9158, 0.3746, 0.8223], ["O", 0.0771, 0.1281, 0.4141], ["Ta", 0.8864, 0.7353, 0.6428], ["Ta", 0.9483, 0.0644, 0.2699], ["H", 0.8456, 0.8423, 0.2233], ["H", 0.7549, 0.5604, 0.2807], ["H", 0.0955, 0.8444, 0.3021], ["H", 0.1342, 0.3064, 0.2443], ["H", 0.3174, 0.6244, 0.9147], ["H", 0.5413, 0.589, 0.874], ["H", 0.9123, 0.083, 0.9027], ["H", 0.1479, 0.3387, 0.88]]}, "definitions": "The barrier for holes is the channel's valence edge less the insulator's, and that for electrons is the insulator's conduction edge less the channel's. By our own rule, the glass's valence edge passes over one filled level for every 20 anions, which in oxides usually puts it 0.2 to 0.7 eV under the highest, and with nitrogen can put it further. Its conduction edge passes over up to as many empty levels that are spread over fewer than ten atoms.", "run_times": ["r²SCAN and HSE06 on the channel in our DFT code, 2 runs (3 to 12 atoms): 24 to 45 s each on 16 vCPUs (AMD EPYC, Intel Xeon).", "melt, quench and vibrations of the glass with PET-MAD, 6 runs (102 atoms): 1,448 to 2,273 s each on 4 vCPUs (AMD EPYC).", "r²SCAN relaxation of the glass in our DFT code, 6 runs (102 atoms): 154 to 651 s each on 16 vCPUs (AMD EPYC, Intel Xeon).", "levels of the glass in our DFT code, once with HSE06 and twice with dielectric-dependent PBE0, 6 runs (102 atoms): 283 to 591 s each on 16 vCPUs (AMD EPYC, Intel Xeon).", "melt and quench of the film with PET-MAD, 16 runs (131 atoms): 1,069 to 2,166 s each on 4 vCPUs (AMD EPYC, Intel Xeon).", "relaxation of the sheet on the film with PET-MAD and D3, 16 runs (167 atoms): 312 to 773 s each on 4 vCPUs (AMD EPYC, Intel Xeon).", "r²SCAN+rVV10 relaxation of the stack in our DFT code, 16 runs (167 atoms): 87 to 355 s each on 16 vCPUs (AMD EPYC, Intel Xeon)."]}